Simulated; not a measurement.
{"formula": "Y3Zr2N4", "space_group": "P-3m1", "property": "electric field gradients and quadrupole couplings", "method": {"name": "r²SCAN+rVV10", "program": "dft", "known_error": "In our tests on 74 crystals, none a known magnet or with a U, 83 quadrupole couplings lay typically 10% from the measured ones, but small ones can be far off, and in four salts with nearly degenerate d orbitals Fe's Mössbauer splittings were mostly 1.6 to 3 times too large."}, "notes": ["The gradients are for atoms at rest. Vzz is the tensor's principal value of largest size. A coupling is the size of eQVzz/h, for the isotope's tabulated quadrupole moment Q (Stone, IAEA, INDC(NDS)-0833, 2021). A site's number counts its element's sites in the structure's order.", "The gradients are those of the magnetic state, whose order, uneven filling of the orbitals or slight distortion can give a site a gradient or an asymmetry that the structure's symmetry forbids. Where it makes a site's atoms differ, the largest is given. An NQR line leaves out the hyperfine field of that order, which would split it."], "caution": "Some of these results are doubtful; see the notes after them.", "values": {"sites": {"Y1": {"Vzz_1e21_V_per_m2": -1.54, "asymmetry": 0.0}, "Y2": {"Vzz_1e21_V_per_m2": -2.8, "asymmetry": 0.0}, "Zr": {"Vzz_1e21_V_per_m2": 1.01, "asymmetry": 0.0, "isotope": "91Zr", "quadrupole_coupling_size_MHz": 4.29, "highest_NQR_line_MHz": 1.29}, "N1": {"Vzz_1e21_V_per_m2": 0.07, "asymmetry": 0.0, "Vzz_axis": "along c", "isotope": "14N", "quadrupole_coupling_size_MHz": 0.035, "highest_NQR_line_MHz": 0.026}, "N2": {"Vzz_1e21_V_per_m2": -0.41, "asymmetry": 0.0, "Vzz_axis": "along c", "isotope": "14N", "quadrupole_coupling_size_MHz": 0.202, "highest_NQR_line_MHz": 0.152}}}, "structure": {"cell": {"a": 3.352, "c": 13.969}, "sites": [["Y", "1a", 0, 0, 0], ["Y", "2d", "1/3", "2/3", 0.386], ["Zr", "2d", "1/3", "2/3", 0.8037], ["N", "2c", 0, 0, 0.2848], ["N", "2d", "1/3", "2/3", 0.1033]], "relaxed_in": "r²SCAN+rVV10", "starting_structure": "a calculated one from the Alexandria database"}, "ground_state": {"method": "r²SCAN+rVV10", "program": "dft", "energy_above_hull_meV_per_atom": 44, "magnetic_order": "antiferromagnetic"}, "notes_on_the_results": {"notes": ["By Löwdin's projections, N1's p orbital along the axis of Vzz holds 1.40 electrons, and the two across it 1.41 each on average; N2's p orbital along the axis of Vzz holds 1.43 electrons, and the two across it 1.42 each on average. These counts move charge from anions to cations, so they compare only between sites with like neighbours, and to about 0.03 electron. In our tests an imbalance of under 0.2 electron followed the gradient poorly.", "At Y1, Y2 and Zr, a coarser mesh of k-points may change the gradient by up to a quarter, or by 0.04 × 10²¹ V/m² where it is small.", "The remaining notes are on the crystal's structure and ground state.", "Only some starts reach its moments, and DFT often gives such a metal moments that the real one lacks, so this one's may not be real."]}, "run_times": {"this_property": ["r²SCAN+rVV10 single point with electric field gradients, 2 runs (9 atoms, spin-polarised): 41 s (1,805 k-points) and 84 s (3,042 k-points) on 16 vCPUs (AMD EPYC).", "r²SCAN+rVV10 single point (9 atoms, 900 k-points, spin-polarised): 40 s on 16 vCPUs (AMD EPYC).", "Together these used 44 vCPU-minutes."]}}